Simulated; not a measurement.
{"formula": "CoRu5Al6", "space_group": "Immm", "property": "orbital make-up of the electronic states", "method": {"name": "r²SCAN, with Löwdin's projections of the states", "program": "our DFT code", "known_error": "In our tests on 61 crystals, our DFT code and VASP agreed within 0.05 eV on a centre and 1 point on a share nine times in ten, but another choice of orbitals often changes a share by 10 to 60% of itself, and typically moves a centre by 0.1 eV, or by 0.3 for an early metal's d and 0.7 for a metal's p."}, "notes": ["Our DFT code projects the states on free atoms' orbitals, made orthogonal by Löwdin's method, and our own script averages over energy, so counts and shares are approximate.", "A shell's centre is the mean energy of the middle 80% of its filled states, over all its element's atoms, and its marks are the means around their 10% and 90% points. Its count includes its share of the bonds, so a formally empty shell has one too.", "Energies are from the Fermi level, and states are counted down to −12 eV, or −17 for Al 3p. A shell may have gaps between its marks, so its centre is a mean and needn't be a level. Weight in a distant band can pull a mark far out, and the centre too.", "Densities of states are of both spins, and are converged to about 5%, except beside narrow peaks and in dips. Those at the Fermi level are averaged over about 0.1 eV, so beside a steep edge they take in its tail.", "The rest of the states lies in shells that aren't named, such as most elements' outer s, or in no orbital, as between the atoms. Most metals' empty p shells aren't projected on, so their neighbours' counts and shares take in part of that weight.", "The remaining notes are on the crystal's structure and ground state.", "r²SCAN puts the magnetic metals Cr, Fe and Co too low in energy beside many of their compounds, so one that has been made can seem unstable, most of all where that element is among its competing phases."], "caution": "The crystal's structure or ground state is in some doubt; see the notes after the results.", "structure": {"cell": {"a": 4.185, "b": 5.95, "c": 12.546}, "sites": [["Co", "2a", 0, 0, 0], ["Ru", "2d", 0.5, 0, 0.5], ["Ru", "4i", 0, 0, 0.334], ["Ru", "4j", 0.5, 0, 0.1639], ["Al", "4h", 0, 0.2524, 0.5], ["Al", "8l", 0, 0.2484, 0.1663]], "relaxed_in": "r²SCAN", "starting_structure": "a calculated one from the Alexandria database"}, "values": {"filled_shells": {"Co 3d": {"electrons_per_atom": 8.0, "centre_eV": -1.46, "lower_mark_eV": -3.4, "upper_mark_eV": -0.4}, "Ru 4d": {"electrons_per_atom": 7.6, "centre_eV": -2.15, "lower_mark_eV": -4.9, "upper_mark_eV": -0.5}, "Al 3p": {"electrons_per_atom": 2.0, "centre_eV": -3.73, "lower_mark_eV": -7.2, "upper_mark_eV": -1.0}}, "states_at_the_fermi_level_per_eV_per_atom": 0.79, "mean_states_per_eV_per_atom_in_ranges_from_the_fermi_level": {"−1.5 to 0 eV": 1.3, "−0.3 to 0 eV": 0.88, "0 to 0.3 eV": 0.52, "0 to 1.5 eV": 0.26}, "shares_at_the_fermi_level_percent": {"Ru 4d": 72, "Co 3d": 13, "Al 3p": 10, "the rest": 4}, "states_at_the_fermi_level_per_eV_per_atom_of_its_element": {"Co 3d": 1.26, "Ru 4d": 1.37, "Al 3p": 0.16}}, "ground_state": {"method": "r²SCAN", "program": "our DFT code", "energy_above_hull_meV_per_atom": 9, "magnetic_order": "antiferromagnetic"}, "notes_on_the_results": {"notes": ["Within 1.5 eV of the Fermi level the density of states, per eV and atom and averaged over about 0.1 eV, is highest (1.72) at −1.05 eV. It stays above half of that from −2.03 to −0.12 eV, which reaches beyond those 1.5 eV. Within 1.5 eV of the Fermi level it is lowest (0.13) at +1.30 eV.", "The remaining notes are on the crystal's structure and ground state.", "Only some starts reach its moments, and DFT often gives such a metal moments that the real one lacks, so this one's may not be real."]}, "run_times": {"this_property": ["Our DFT code, r²SCAN single point with density of states (24 atoms, 180 k-points, 1,210-point k-mesh for the density of states, spin-polarised): 2.7 min on 16 vCPUs (AMD EPYC)."]}}